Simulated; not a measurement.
{"formula": "Sc4TeSe3", "space_group": "Pmmm", "property": "band gap", "method": {"name": "HSE06, without phonons or spin–orbit coupling", "program": "dft", "known_error": "In our tests HSE06 closed several narrow gaps, of up to 0.3 eV, and an optical one of 0.75 eV. A zero can also be false where the real crystal has a lower symmetry."}, "notes": ["The calculation keeps the crystal's symmetry, so it could miss a gap that needs orbitals or charges to order, or atoms to pair."], "structure": {"cell": {"a": 3.934, "b": 5.59, "c": 7.893}, "sites": [["Sc", "1a", 0, 0, 0], ["Sc", "1c", 0, 0, 0.5], ["Sc", "2t", 0.5, 0.5, 0.277], ["Te", "1e", 0, 0.5, 0], ["Se", "1g", 0, 0.5, 0.5], ["Se", "2s", 0.5, 0, 0.2516]], "relaxed_in": "r²SCAN", "starting_structure": "a calculated one from the Alexandria database"}, "values": {"band_gap_eV": 0.0, "band_gap_with_spin_orbit_eV": null}, "ground_state": {"method": "r²SCAN", "program": "dft", "energy_above_hull_meV_per_atom": 82, "band_gap_eV": 0.0, "band_gap_with_spin_orbit_eV": 0.0, "magnetic_order": "none"}, "notes_on_the_results": {"notes": ["HSE06 with spin–orbit coupling wasn't run, since so plain a metal would have no gap with it either."]}, "run_times": {"this_property": ["HSE06 single point with band energies (8 atoms, 108 k-points, bands at 10 k-points): 3.0 min on 16 vCPUs (AMD EPYC)."]}}